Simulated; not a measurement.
{"compound": "Ga(C10H18N3)H2", "formula": "C10H20GaN3", "g_per_mol": 252.0, "ligands_with_charges_guessed_from_their_bond_lengths": {"C10H18N3": "CN(C)Cc1ccc(CN(C)C)[n-]1, bound by 3 N in the start", "H": "[H-], bound by 1 H in the start"}, "crystal": "This packing is hypothetical. The start is the measured structure of Al(C10H18N3)H2 (at 293 K, Chang et al., 2001, doi:10.1021/om010368k; COD 4077363), with its Al replaced by Ga. A real crystal of the compound, if there is one, may pack or join in another way, which would probably make it less volatile. As it's used here, it's in P2_1/c and is made of molecules, with 4 C10H20GaN3 in a primitive cell.", "method": "Plane-wave PAW DFT in VASP 6.6.1, at 520 eV, without spin–orbit coupling. rev-vdW-DF2 relaxed the crystal, with its cell and in its starting symmetry unless a mode at Γ proved clearly unstable, and the free molecule. r²SCAN-D4, r²SCAN+rVV10 and, in all but the dearest crystals, PBE0-D4 are single points on those structures. The compound is taken to stay this crystal and to evaporate whole: melting, other crystal forms, the loss of a ligand and decomposition weren't calculated, so a value doesn't show that it can be sublimed. Each molecule is in a cube that keeps it over 9 Å from its images, with a dipole correction. The crystal's k-mesh is 2×2×2 for its energies, in a primitive cell of 8.9×11.5×12.7 Å, and repeats over at least 10.5 Å for its relaxation. PBE0's exact exchange is cut off at 7 Å in both phases. No larger or smaller molecule was tried in the vapour. Its vibrations weren't calculated, so it has no vapour pressure, and the crystal's stability is untested.", "known_errors": ["In a check against measurements, rev-vdW-DF2 met our marks for enthalpies and temperatures, but missed our mark for changes between like compounds. They're mostly halides, carbonyls, cyclopentadienyls and β-diketonates, with no amide or alkoxide. Some vibrations, single points and gases' shapes were redone after its first scores.", "On 69 measured crystals the enthalpy's mean error was 13% in rev-vdW-DF2, 13% in r²SCAN-D4, 19% in r²SCAN+rVV10 and 11% in PBE0-D4, with biases of +8%, +3%, +17% and +3%. Part of that is the measurements', as two of one compound differ by 13% on average, in the 39 that have several. In rev-vdW-DF2 the change between 92 like pairs was off by 14 kJ/mol (81% of its mean size), with the right sign in 40 of the 53 changes of 10 kJ/mol or more.", "On 29, the kelvins at which a measured pressure is reached were off by 8%, 12%, 8% and 12%, in that order of methods, and the pressures by a mean 1.0, 1.6, 1.0 and 1.7 powers of ten. For the 16 metal-organics, hypothetical packings included, log10 of the calculated pressure over the measured one averaged +1.2, +1.9, +0.1 and +2.4, and 9 M(acac)3's entropies of sublimation were 12 to 20% too high, which r²SCAN+rVV10's high enthalpies offset.", "Hypothetical packings were off by 24% in 25 enthalpies and 15% in 6 temperatures, in rev-vdW-DF2. The worst temperature, ZrBr4's, was off by -44%.", "A second DFT program, our DFT code, repeated 44 early crystals' static energies on the same structures. It differed by a mean 1.5% in r²SCAN+rVV10, but was always lower in rev-vdW-DF2: by 4 to 7% for compounds with carbon, and by up to 18% for halides.", "In small crystals, 680 eV (six tested) or finer grids (five) moved the static energies by 0.6% at most. Another 3 Å on the least vacuum and the mesh's least repeat (eleven) moved them by up to 0.3%, or 2% in SbI3. A larger cell for the vibrations moved six crystals' entropies by up to 1.6%, and their lowest optical modes by up to 7%, but in 39 whose first cell had forces of over 0.04 eV/Å it moved the entropy by up to 6%, and in 17 of those a low mode by 10 to 58%. ", "For a random 30 early molecules of over 35 atoms, a longer search of the gas's shapes, from another seed, gained at most 0.6 kJ/mol (0.3% of the static energy). "], "spin": {"net_unpaired_electrons": "0", "about": "No other spin of the crystal's own molecule was calculated."}, "sublimation": [{"change": "Ga(C10H18N3)H2, crystal → Ga(C10H18N3)H2, gas", "static_energy_kJ_per_mol": {"rev-vdW-DF2": 95.7, "r²SCAN-D4": 91.9, "r²SCAN+rVV10": 100.2, "PBE0-D4": 92.7, "range": "8.3 kJ/mol, 9% of their mean size"}, "enthalpy_at_298_K_kJ_per_mol_guessed_as_2RT_less": {"rev-vdW-DF2": 90.7, "r²SCAN-D4": 86.9, "r²SCAN+rVV10": 95.3, "PBE0-D4": 87.8, "range": "8.4 kJ/mol, 9% of their mean size"}}], "parts_of_the_first_static_energy_kJ_per_mol": {"parting_the_rigid_molecules_in_rev-vdW-DF2": 99.2, "their_relaxing_in_the_gas_in_rev-vdW-DF2": -3.5, "the_D4_term_of_r²SCAN-D4": 57.5, "the_D4_term_of_PBE0-D4": 92.8}, "in_rev-vdW-DF2": {"mean_bonds_Å": {"relaxed_crystal": {"Ga–N": 2.22}, "gas": {"Ga–N": 2.243}}, "crystal": {"density_g_per_cm3": 1.349, "short_contacts_between_molecules_Å": {"C···H": 2.57, "H···H": 2.16, "C···C": 3.41, "Ga···C": 3.85}, "space_group": "P2_1/c", "hall_symbol": "-P 2ybc", "cell_Å_and_degrees": [11.536, 8.86, 12.718, 90.0, 107.294, 90.0], "fractional_sites": "Ga 0.8045 0.5835 0.1094; N 0.7049 0.5002 0.9734; N 0.6676 0.7759 0.0342; N 0.8871 0.3355 0.0987; C 0.5464 0.4665 0.8233; C 0.6287 0.3426 0.8324; C 0.5971 0.5611 0.9127; C 0.7257 0.3685 0.9264; C 0.7239 0.8693 0.9669; C 0.6389 0.8673 0.1196; C 0.8289 0.2358 0.1604; C 0.0196 0.3284 0.1446; C 0.5575 0.6987 0.9618; C 0.8467 0.2968 0.9795; H 0.4590 0.4814 0.7609; H 0.6181 0.2467 0.7768; H 0.6656 0.9673 0.9314; H 0.7377 0.8009 0.8994; H 0.8128 0.9106 0.0181; H 0.7227 0.9169 0.1745; H 0.5968 0.7960 0.1687; H 0.5759 0.9609 0.0834; H 0.8615 0.1179 0.1604; H 0.7299 0.2382 0.1224; H 0.8499 0.2746 0.2461; H 0.0455 0.3615 0.2319; H 0.0626 0.4057 0.0996; H 0.0546 0.2126 0.1398; H 0.5042 0.7777 0.8982; H 0.5007 0.6670 0.0146; H 0.8447 0.1727 0.9672; H 0.9165 0.3412 0.9440; H 0.9215 0.6722 0.1070; H 0.7678 0.5509 0.2165"}, "gas": {"Ga(C10H18N3)H2": {"search": "The learned potential OrbMol-v2 relaxed 16 shaken starts, with any groups turned, and no other isomer tried. DFT relaxed the shape that it has in the crystal's start, and the potential's lowest. They ended within 0.3 kJ/mol.", "ligand_atoms_at_bonding_distance": "Ga has 2 H and 3 N", "dipole_D": 1.68, "structure_Å": "Ga -0.819 0.773 0.021; N 0.574 -0.542 -0.015; N 0.886 1.689 -1.409; N -1.597 -1.018 1.427; C 2.412 -1.668 -0.616; C 1.819 -2.326 0.507; C 1.604 -0.573 -0.908; C 0.688 -1.591 0.849; C 1.820 2.414 -0.534; C 0.371 2.568 -2.462; C -2.291 -1.969 0.547; C -2.475 -0.581 2.516; C 1.541 0.476 -1.973; C -0.334 -1.616 1.942; H 3.308 -1.977 -1.149; H 2.192 -3.217 1.009; H 2.679 2.810 -1.112; H 2.196 1.730 0.239; H 1.297 3.248 -0.048; H -0.128 3.433 -2.002; H -0.364 2.021 -3.069; H 1.181 2.939 -3.122; H -2.622 -2.864 1.110; H -1.608 -2.285 -0.254; H -3.167 -1.483 0.095; H -3.379 -0.121 2.092; H -1.955 0.169 3.129; H -2.782 -1.428 3.163; H 2.542 0.720 -2.382; H 0.912 0.144 -2.820; H -0.510 -2.639 2.330; H -0.015 -0.991 2.797; H -0.734 1.862 1.142; H -1.931 0.655 -1.074"}}}, "run_times": ["r²SCAN single point on a molecule, to choose its spin, in VASP (34 atoms): 61 s on 16 vCPUs (AMD EPYC).", "rev-vdW-DF2 relaxation of a crystal and its cell in VASP (136 atoms): 1,035 s on 16 vCPUs (AMD EPYC).", "single points on a crystal, up to r²SCAN+rVV10, in VASP (136 atoms): 549 s on 16 vCPUs (Intel Xeon).", "single points on a crystal, up to PBE0, in VASP (136 atoms): 4,398 s on 16 vCPUs (Intel Xeon).", "rev-vdW-DF2 single point on a molecule in its crystal's shape, in VASP (34 atoms): 100 s on 16 vCPUs (Intel Xeon).", "a search of a molecule's shapes, with the learned potential OrbMol-v2 (34 atoms): 60 s on 8 vCPUs (AMD EPYC).", "rev-vdW-DF2 relaxation of a molecule in VASP, 2 runs (34 atoms): 470 to 623 s each on 16 vCPUs (AMD EPYC).", "single points on a molecule, up to r²SCAN+rVV10, in VASP (34 atoms): 319 s on 16 vCPUs (AMD EPYC).", "single points on a molecule, up to PBE0, in VASP (34 atoms): 278 s on 16 vCPUs (AMD EPYC)."]}